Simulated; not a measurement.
{"formula": "VCoGe", "space_group": "Pnma", "property": "band gap", "method": {"name": "HSE06, without phonons or spin–orbit coupling", "program": "dft", "known_error": "In our tests on 44 magnetic insulators of 3d metals, HSE06 missed the measured gap, mostly an edge of absorption, by 0.7 eV on average, and was usually too wide."}, "notes": ["Whether the gap is direct is judged in the zone of the magnetic cell, which is twice as large as the crystal's primitive cell and folds its bands.", "HSE06 can open a false gap in a magnetic chalcogenide, pnictide or intermetallic compound of V, Cr, Fe, Co or Ni that is really a metal, or make a real gap far too wide: in one of our tests three times the measured one.", "The remaining notes are on the crystal's structure and ground state.", "r²SCAN puts the magnetic metals Cr, Fe and Co too low in energy beside many of their compounds, so one that has been made can seem unstable, most of all where that element is among its competing phases.", "r²SCAN can give a metal moments that are too large, or that the real one lacks, and can choose the wrong order.", "r²SCAN's large moments on V made several metals' volumes over 5% too large in our tests."], "caution": "The crystal's structure or ground state is in some doubt; see the notes after the results.", "structure": {"cell": {"a": 5.964, "b": 3.775, "c": 6.913}, "sites": [["V", "4c", 0.0232, 0.25, 0.186], ["Co", "4c", 0.1484, 0.25, 0.5507], ["Ge", "4c", 0.2643, 0.25, 0.876]], "relaxed_in": "r²SCAN", "starting_structure": "a calculated one from the Materials Project"}, "values": {"band_gap_eV": 0.38, "gap_type": "direct", "least_direct_gap_eV": 0.38}, "ground_state": {"method": "r²SCAN", "program": "dft", "energy_above_hull_meV_per_atom": 97, "band_gap_eV": 0.0, "magnetic_order": "antiferromagnetic"}, "notes_on_the_results": {"notes": ["HSE06's result is from a start with a U on the d or f orbitals (but none in the result), which ends 18 meV per atom below the usual start, with no atom moved.", "The remaining notes are on the crystal's structure and ground state.", "The crystal lies 97 meV per atom above another structure of this formula, one from Alexandria in space group F-43m.", "In its magnetic order, a distortion strains the crystal by up to 0.5% and shifts atoms by up to 0.02 Å, which is averaged out in the structure that is given."]}, "run_times": {"this_property": ["HSE06 single point with band energies, 3 runs (24 atoms, 54 k-points, spin-polarised): from 12 min (bands at 5 k-points) to 54 min (bands at 6 k-points) on 32 vCPUs (AMD EPYC), summing to 79 min.", "HSE06 single point (24 atoms, 54 k-points, spin-polarised): 17 min on 16 vCPUs (AMD EPYC).", "Together these used 47 vCPU-hours."]}}